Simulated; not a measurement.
{"formula": "TiSnO3", "space_group": "P2_1/m", "property": "point defect", "of": {"defect": "Al on Ti's site"}, "method": {"name": "r²SCAN+rVV10 supercell at one k-point, searched from several starting structures in PBEsol, corrected for its size, and set against HSE06's band edges", "program": "VASP 6.6.1, with our DFT code for the band edges and the permittivity, and pydefect 0.10.1 for the correction", "known_error": "Twenty-four acceptors' levels were 0.26 eV from measured ones on average, and mostly too deep, and localised holes were up to 0.8 eV too deep; formation energies were 0.5 eV off for Schottky and Frenkel pairs, nearly all in halides, and a like calculation of neutral oxygen vacancies was 0.8 eV off."}, "notes": ["Charges from +1 to −1 were calculated, in a supercell of 60 atoms whose images lie 9.6 Å apart. There, at one mean-value k-point, away from Γ, VASP relaxed nine defect structures with PBEsol, and then, with r²SCAN+rVV10, the best at each charge that the defect held. A relaxation stops, often at its first step in the second functional, once it is predicted to gain under 4 meV more in the first or 8 meV in the second, and that gain is counted. One that runs out of steps may have up to 50 meV left. The size correction (after Kumagai and Oba) uses a static permittivity of 11 to 38 by axis.", "The remaining notes are on the crystal's structure and ground state.", "The gap in r²SCAN+rVV10 is typically 20 to 30% too narrow, by our tests."], "caution": "Some of these results are doubtful; see the notes after them.", "values": {"host_band_gap_eV": 3.09, "stable_charges": [1, 0, -1], "transition_levels": [{"charges": "+1/0", "above_valence_band_eV": 0.54, "below_conduction_band_eV": 2.55}, {"charges": "0/-1", "above_valence_band_eV": 0.59, "below_conduction_band_eV": 2.49, "kind": "hole localised at the defect"}], "formation_energy_with_fermi_level_at_valence_band_top_eV": {"+1": 0.55, "0": 1.08, "-1": 1.68}, "formation_energy_with_fermi_level_in_mid_gap_eV": 0.13, "growth_for_these_energies": {"favours_the_defect": "most", "chemical_potentials_from_elements_at_0_K_eV": {"Al": -4.03, "Ti": -4.28}, "in_equilibrium_with": ["the phases into which the crystal would decompose, in its place", "elemental Sn", "solid SnO₂ from the Materials Project", "solid TiO₂ from the Materials Project", "solid Al₂O₃ from the Materials Project"]}, "unpaired_electrons": {"+1": 0, "0": 1, "-1": 0}}, "structure": {"cell": {"a": 6.151, "b": 3.658, "c": 6.702, "beta": 111.4}, "sites": [["Ti", "2e", 0.0178, 0.25, 0.1936], ["Sn", "2e", 0.4196, 0.25, 0.7225], ["O", "2e", 0.0532, 0.25, 0.902], ["O", "2e", 0.3091, 0.25, 0.3865], ["O", "2e", 0.8059, 0.25, 0.3269]], "relaxed_in": "r²SCAN+rVV10", "starting_structure": "a calculated one from the Alexandria database"}, "ground_state": {"method": "r²SCAN+rVV10", "program": "our DFT code", "energy_above_hull_meV_per_atom": 68, "magnetic_order": "none"}, "notes_on_the_results": {"notes": ["Aligned by the mean electrostatic potential, HSE06's valence-band top lies 0.28 eV below r²SCAN+rVV10's, and its conduction-band bottom 0.60 eV above r²SCAN+rVV10's, whose gap is 2.20 eV with the supercell's settings. These values leave out spin–orbit coupling, which hardly changes the ground state's gap. Unless it is said below, a deep level stays put while those edges move, so its depth changes by that edge's shift.", "At the level (0/−1) the hole is localised on a single Sn (one with 3 O neighbours). Its energy is taken from the orbital that it empties, in the distorted cell with that orbital filled, since r²SCAN would spread it out, and moves with the valence-band top from r²SCAN to HSE06. In our tests holes that spread this far over their neighbours came out 0.2 to 0.3 eV too deep in a cell of the usual size.", "At a charge of −1, it has 5 O at 1.80 to 1.92 Å, where Ti had 5 O at 1.79 to 2.04 Å. At a charge of +1, it has 5 O at 1.79 to 1.88 Å, where Ti had 5 O at 1.79 to 2.04 Å. At a charge of 0 the defect has the localised hole. 43% of its orbital is on one Sn, with 17% in all on two O nearby. The Sn's 3 bonds to O, of 2.09 to 2.27 Å, shorten by between 0.09 and 0.14 Å. The Sn moves 0.20 Å relative to those neighbours.", "These energies put the crystal 68 meV per atom above its competing phases of other formulas, so it is taken as level with them, which narrows the chemical potentials' range or fixes them.", "The following capture's numbers are only for information, and aren't settled, since the carrier is loosely trapped, and in GaN such a one's emission came out 0.8 eV too low. At a charge of 0 the defect can capture an electron from the conduction-band bottom, which frees 2.49 eV. The atoms then move, by 3.1 amu^½ Å in mass-weighted distance, and give 0.87 eV to phonons, so the emission peaks at 1.63 eV. Of that relaxation, 0.22 eV is the correction for the cell's size, mostly for the ions' polarisation beyond it. The motion and its forces are only those within the cell. By the forces that set off that motion, the phonons' mean energy is 53 meV, and so the Huang–Rhys factor is 16. That makes the band 0.51 eV wide at half its height in the cold, and 0.58 eV at 300 K. The two states' parabolas cross 0.76 eV up, which is the classical barrier to capture without light. Any error in HSE06's gap passes into these energies.", "By this method a hole also traps itself in the perfect crystal, by perhaps 0.30 eV, so no more than the rest of its depth binds it to the defect.", "O₂ is taken as no richer than at 1000 K and 1 bar, and all else is at 0 K. With the Fermi level less than 1.41 eV below the conduction-band bottom its energy is below zero, so it would form until it had pushed the Fermi level back. No growth is in equilibrium with so unstable a crystal. Its own atoms' chemical potentials are on average 0.07 eV higher than those that are used, and one element's may be many times that, which would shift the formation energies, but not the levels.", "The charge 0 is stable by only 0.03 eV, which is within this method's error, so it may not be stable at all. This Al has no valence electron left to give once the defect's charge is −1, so at +1 the further holes are on the host's atoms. Only the nearest neighbours are listed, so longer bonds may be left out. In such a compound of Ti, HSE06's gap may be too wide as well as too narrow, and the levels' depths err with it. The edges' error also passes into the formation energies of charged states, and of those with a shallow or localised carrier.", "The remaining notes are on the crystal's structure and ground state.", "Another structure of this formula, one from the Materials Project in space group R-3, lies 41 meV per atom below the crystal."]}, "run_times": {"this_property": ["Our DFT code, r²SCAN single point, 2 runs (10 atoms): 5 s (80 k-points) and 7 s (270 k-points) on 4 vCPUs (AMD EPYC).", "Our DFT code, r²SCAN single point with band energies, 2 runs (10 atoms, 80 k-points): 5 s (bands at 19 k-points) and 9 s (bands at 138 k-points) on 4 vCPUs (AMD EPYC).", "Our DFT code, HSE06 single point with band energies (10 atoms, 80 k-points, bands at 5 k-points): 61 s on 16 vCPUs (AMD EPYC).", "Our DFT code, r²SCAN single point with band energies (10 atoms, 128 k-points, bands at 4 k-points): 8 s on 4 vCPUs (AMD EPYC).", "Our DFT code, r²SCAN DFPT Γ-point phonons, permittivity and Born charges with their ground state (10 atoms, 96 k-points, further k-points of its own for the field's response): 33 s on 16 vCPUs (Intel Xeon).", "pydefect, finite-size charge corrections, 17 runs: 2 to 3 s each on 4 vCPUs (AMD EPYC), summing to 39 s.", "Its runs, timed or not, include those on the perfect crystal, and any on an element, but not those behind its hull of competing phases."]}}